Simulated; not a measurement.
{"formula": "Mg2Si", "space_group": "Fm-3m", "property": "point defect", "of": {"defect": "interstitial Si"}, "method": {"name": "DD-RSH-CAM supercell at one k-point, with the atoms relaxed from where r²SCAN left them after a search in PBEsol, and corrected for its size, with r²SCAN's changes of energy in a larger supercell of 108 atoms", "program": "VASP 6.6.1, with our DFT code for the band gap and the permittivities, and pydefect 0.10.1 for the correction", "known_error": "This sort of defect wasn't checked systematically, but donors' levels deeper than 0.1 eV were 0.4 eV from measured ones on average, and anion vacancies' 0.2 eV; those tests had no larger supercell and no relaxation in the hybrid."}, "notes": ["Each charge's spin was chosen in PBEsol, at a k-point that splits degenerate levels, so a higher one may be the true one. Only the nearest neighbours are listed, so longer bonds may be left out."], "caution": "Some of these results are doubtful; see the notes after them.", "structure": {"cell": {"a": 6.338}, "sites": [["Mg", "8c", 0.25, 0.25, 0.25], ["Si", "4a", 0, 0, 0]], "relaxed_in": "r²SCAN", "starting_structure": "a measured one from the Crystallography Open Database"}, "values": {"host_band_gap_eV": 0.54, "stable_charges": [2, 1, 0], "further_charges_may_be_stable": true, "transition_levels": [{"charges": "+2/+1", "above_valence_band_eV": null, "below_conduction_band_eV": null}, {"charges": "+1/0", "above_valence_band_eV": null, "below_conduction_band_eV": null}]}, "ground_state": {"method": "r²SCAN", "program": "our DFT code", "energy_above_hull_meV_per_atom": 0, "magnetic_order": "none"}, "notes_on_the_results": {"notes": ["Charges from +4 to 0 were calculated, in a supercell of 48 atoms whose images lie 11.0 Å apart. There, at one mean-value k-point, away from Γ, VASP relaxed 17 defect structures with PBEsol, and then, with r²SCAN, the best at each charge that the defect held. A relaxation stops, often at its first step in the second functional, once it is predicted to gain under 4 meV more in the first or 8 meV in the second, and that gain is counted. One that runs out of steps may have up to 50 meV left. The size correction (after Kumagai and Oba) uses a static permittivity of 19.7.", "VASP then relaxed the perfect cell and three of the defect's structures in DD-RSH-CAM, on the same lattice. The perfect cell's atoms hardly moved. The valence-band top is the perfect cell's highest level, moved by r²SCAN's step from its k-point to the true top, and the gap of 0.5 eV is DD-RSH-CAM's by our DFT code. DD-RSH-CAM's share of exact exchange falls from 100% at short range to 8% at long range, which is the inverse of the crystal's electronic permittivity, and is half way between at 0.4 Å.", "A carrier that is widely spread in r²SCAN isn't shown to be localised in the hybrid. In so small a cell its exchange with itself and the size correction then make its level too deep, so that isn't settled.", "With r²SCAN, VASP also relaxed the states that are stable or nearly so in a larger supercell, of 108 atoms whose images lie 14.2 Å apart, and corrected them likewise. That changed their energies by +0.01 eV at +2, 0.00 eV at +1 and +0.08 eV at 0. DD-RSH-CAM wasn't run in that cell, and its energies at those charges are given the same changes.", "As the Fermi level rises through the gap, the defect's charge goes from +2 to +1, then 0. (+2/+1) isn't settled, and came out 0.42 eV above the valence-band top and 0.12 eV below the conduction-band bottom. (+1/0) isn't settled, and came out 0.47 eV above the valence-band top and 0.07 eV below the conduction-band bottom. No negative state was found to be stable in the gap.", "Counting from the valence-band top, the study from r²SCAN's energies, in HSE06's gap of 0.6 eV, has (+2/+1) at 0.41 eV; (+1/0) at 0.56 eV. That puts (+2/+1) 0.16 eV and (+1/0) 0.00 eV below HSE06's conduction-band bottom.", "At a charge of +2, it has 8 Mg at 2.84 Å and 6 Si at 3.10 to 3.16 Å. At a charge of +1, with one unpaired electron, it has 2 Si at 2.57 to 2.74 Å and 6 Mg at 2.61 to 2.94 Å. At a charge of 0, it has 2 Si at 2.49 to 2.70 Å and 6 Mg at 2.54 to 3.00 Å.", "The defect's own relaxation in DD-RSH-CAM gained 0.00 eV at +2, 0.01 eV at +1 and 0.01 eV at 0.", "No run was made at a negative charge, since the search stops where PBEsol shows no level of the defect's own for more electrons, so such a state isn't ruled out.", "The remaining notes are on the crystal's structure and ground state.", "In r²SCAN, a gap as narrow as this crystal's is often half the real one, or less."]}, "run_times": {"this_property": ["Our DFT code, r²SCAN DFPT permittivity and Born charges with their ground state (3 atoms, 6×6×6 k-mesh, 9×9×9 k-mesh for the density and further k-points of its own for the field's response): 15 s on 4 vCPUs (AMD EPYC).", "Our DFT code, RPA@r²SCAN dielectric matrix at one q-point with its ground state (3 atoms, 2×2×2 k-mesh, 571 empty bands, 150 eV screening cutoff): 3 s on 4 vCPUs (AMD EPYC).", "Our DFT code, DD-RSH-CAM single point (3 atoms, 6×6×6 k-mesh): 5 s on 16 vCPUs (AMD EPYC).", "Our DFT code, DD-RSH-CAM's screened stand-in single point with band energies (3 atoms, 6×6×6 k-mesh, bands at 1 k-point): 6 s on 16 vCPUs (AMD EPYC).", "Our DFT code, r²SCAN single point (3 atoms, 5×5×5 k-mesh): 4 s on 4 vCPUs (AMD EPYC).", "Our DFT code, HSE06 single point with band energies (3 atoms, 6×6×6 k-mesh, bands at 1 k-point): 7 s on 16 vCPUs (AMD EPYC).", "Our DFT code, r²SCAN single point with band energies (3 atoms, 7×7×7 k-mesh, bands at 4 k-points): 4 s on 4 vCPUs (AMD EPYC).", "Our DFT code, r²SCAN DFPT Γ-point phonons, permittivity and Born charges with their ground state (3 atoms, 6×6×6 k-mesh, 9×9×9 k-mesh for the density and further k-points of its own for the field's response): 16 s on 4 vCPUs (AMD EPYC).", "pydefect, finite-size charge corrections, 18 runs: 2 to 3 s each on 4 vCPUs (AMD EPYC), summing to 44 s.", "Its runs, timed or not, include those on the perfect crystal, and the semilocal search for the defect's structures."]}}